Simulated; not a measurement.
{"formula": "C13H8Cl2N6O2", "space_group": "P-1", "property": "Bader charges", "method": {"name": "r²SCAN+rVV10, with Bader's analysis of the density", "program": "our DFT code", "known_error": "In our tests on over 100 crystals, our DFT code's and VASP's mean charges of an element differed by 0.01 e in the median, and by about 0.3 e at most, in perchlorates, where our DFT code's match a calculation with all the electrons."}, "notes": ["Sites are numbered by element in the order of the structure's list, and are given only where an element's atoms differ by 0.05 e or more.", "A Bader charge is not an oxidation state: in a salt it's usually smaller, and in an alloy it also counts how the atoms share the space.", "Our own script averages the atoms' charges, and gives any maximum of the density on a bond between two like atoms of a non-metal or metalloid to those atoms."], "caution": "The crystal's structure or ground state is in some doubt; see the notes after the results.", "structure": {"cell": {"a": 6.268, "b": 7.369, "c": 14.882, "alpha": 95.07, "beta": 97.23, "gamma": 90.49}, "sites": [["C", "2i", 0.0477, 0.1407, 0.4122], ["C", "2i", 0.0233, 0.2525, 0.9462], ["C", "2i", 0.0791, 0.7572, 0.8757], ["C", "2i", 0.096, 0.6608, 0.4386], ["C", "2i", 0.1175, 0.2881, 0.5634], ["C", "2i", 0.1159, 0.3238, 0.1066], ["C", "2i", 0.1734, 0.8219, 0.039], ["C", "2i", 0.164, 0.8032, 0.5911], ["C", "2i", 0.1897, 0.1875, 0.4902], ["C", "2i", 0.1665, 0.3262, 0.018], ["C", "2i", 0.2225, 0.8267, 0.9514], ["C", "2i", 0.237, 0.7054, 0.5171], ["C", "2i", 0.2962, 0.8438, 0.7593], ["H", "2i", 0.0041, 0.71, 0.7403], ["H", "2i", 0.1016, 0.0584, 0.3556], ["H", "2i", 0.1509, 0.5851, 0.3804], ["H", "2i", 0.2869, 0.8771, 0.096], ["H", "2i", 0.317, 0.3883, 0.0073], ["H", "2i", 0.3537, 0.1418, 0.4942], ["H", "2i", 0.3736, 0.8861, 0.9396], ["H", "2i", 0.4023, 0.6621, 0.5218], ["O", "2i", 0.2418, 0.4045, 0.258], ["O", "2i", 0.4256, 0.4927, 0.1559], ["N", "2i", 0.1234, 0.7657, 0.788], ["N", "2i", 0.2703, 0.4122, 0.1772], ["N", "2i", 0.3113, 0.8543, 0.6697], ["N", "2i", 0.4037, 0.0295, 0.255], ["N", "2i", 0.4742, 0.9166, 0.8069], ["N", "2i", 0.504, 0.9349, 0.6635], ["Cl", "2i", 0.0876, 0.2572, 0.8368], ["Cl", "2i", 0.2999, 0.3551, 0.6581]], "relaxed_in": "r²SCAN+rVV10", "starting_structure": "a measured one from the Crystallography Open Database"}, "values": {"mean_charges_e": {"C": 0.23, "H": 0.16, "O": -0.51, "N": -0.47, "Cl": -0.22}, "charges_of_unlike_sites_e": {"C1": -0.01, "C2": 0.07, "C3": 0.49, "C4": 0.02, "C5": 0.04, "C6": 0.3, "C7": 0.02, "C8": 0.33, "C9": 0.02, "C10": 0.05, "C11": 0.0, "C12": 0.01, "C13": 1.61, "H1": 0.52, "H2": 0.11, "H3": 0.11, "H4": 0.14, "H5": 0.13, "H6": 0.1, "H7": 0.13, "H8": 0.08, "O1": -0.54, "O2": -0.47, "N1": -1.36, "N2": 0.33, "N3": -0.92, "N4": -0.08, "N5": -0.7, "N6": -0.08}, "mean_basin_volumes_Å3": {"C": 9.7, "H": 5.7, "O": 16.3, "N": 11.9, "Cl": 29.5}}, "ground_state": {"method": "r²SCAN+rVV10", "program": "our DFT code", "energy_above_hull_meV_per_atom": 430, "magnetic_order": "none"}, "notes_on_the_results": {"notes": ["The remaining notes are on the crystal's structure and ground state.", "Its volume ends 7% smaller than in the measured structure from which it began. The calculation leaves out thermal and zero-point expansion.", "In our tests on crystals of molecules, so narrow a gap in r²SCAN+rVV10 was typically 25 to 40% narrower than HSE06's, which may itself be too narrow."]}, "run_times": {"this_property": ["Our DFT code, r²SCAN+rVV10 single point with Bader charges (62 atoms, 60 k-points): 55 s on 16 vCPUs (Intel Xeon)."]}}